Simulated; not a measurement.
{"formula": "La2Rh3Sn5", "space_group": "Ibam", "property": "magnetic ground state among collinear orders", "method": {"name": "r²SCAN", "program": "dft", "known_error": "On metals with no moment on V to Ni or in an f shell in our tests, it told rightly whether a magnet has a net moment or is an antiferromagnet in 4 of 7, gave moments to 7 of 18 that have no magnetic order, and made weak magnets' moments several times too large. Its competing phases and elements may have used one too. Put on one zero, their energies agreed within 0.13 meV per atom in nine of ten, but about one magnetic run in fifty ended in another state."}, "notes": ["The moments are spins alone, and a site's is that within a sphere whose radius is about 0.4 of its atom's shortest bond.", "A label such as Rh1 counts that element's sites, in the structure's order.", "The values with spin–orbit coupling rest on a further run, with no atom moved and the spins started along c. All the others leave it out."], "caution": "Some of these results are doubtful; see the notes after them.", "structure": {"cell": {"a": 10.927, "b": 12.909, "c": 6.456}, "sites": [["La", "8j", 0.2295, 0.3579, 0], ["Rh", "4a", 0, 0, 0.25], ["Rh", "8j", 0.1075, 0.6399, 0], ["Sn", "4b", 0.5, 0, 0.25], ["Sn", "8g", 0, 0.225, 0.25], ["Sn", "8j", 0.1642, 0.0891, 0]], "relaxed_in": "r²SCAN", "starting_structure": "a measured one from the Crystallography Open Database"}, "values": {"magnetic_order": "antiferromagnetic", "kind_of_order_is_decided_in_this_method": false, "net_moment_μB_per_formula_unit": 0.0, "site_moments_μB": {"Rh1": [0.24, -0.24]}, "with_spin_orbit": {"sizes_of_spin_moments_μB": {"Rh": {"from": 0.01, "to": 0.25}}}, "without_it_on_the_same_k_points": {"sizes_of_spin_moments_μB": {"Rh": {"from": 0.01, "to": 0.25}}}, "list_of_orders": [{"order": "the ground state's order (spins opposed in half of the Rh1–Rh1 pairs at 8.46 Å)", "energy_meV_per_magnetic_atom": -1.3}, {"order": "spins opposed in all of the Rh1–Rh1 pairs at 8.46 Å", "energy_meV_per_magnetic_atom": -0.2}, {"order": "parallel spins", "energy_meV_per_magnetic_atom": 0}, {"order": "no moments", "energy_meV_per_magnetic_atom": 10.5}]}, "ground_state": {"method": "r²SCAN", "program": "dft", "energy_above_hull_meV_per_atom": 0}, "notes_on_the_results": {"notes": ["By their coarse meshes of k-points, the list's energies can be several meV off.", "Learned potentials relaxed some other structures of this formula and put them higher, and DFT didn't calculate them, so one may still be lower.", "The magnetic order is undecided, since the lowest states are too close to rank with confidence. One of them has a net moment of 0.3 μB per formula unit, and the values are for another. Spins are parallel out to 6.46 Å, and opposed in half of the Rh1–Rh1 pairs at 8.46 Å and in half at 9.05 Å. The spins form alternating (110) layers, 8.3 Å apart. DFT often gives a metal weak moments that the real one lacks, so this one's may not be real.", "This is the lowest state found from eight collinear starts. The list's distances and energies, per magnetic atom, are from rougher runs with fewer k-points, on the structure relaxed from parallel spins. With the full k-points, and relaxed only where that promised a gain, this state lies 1.3 meV per magnetic atom below parallel spins. Relaxing this order promised next to no gain, so its structure is the one to which the parallel start relaxed. The atoms that count as magnetic here are 1/3 of the Rh."]}}